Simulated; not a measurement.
{"formula": "SrCoIrP2", "space_group": "I-4m2", "property": "Mössbauer parameters", "of": {"nucleus": "193Ir"}, "method": {"name": "r²SCAN", "program": "dft", "known_error": "These runs use's own PAW data, which differ from the ground state's."}, "notes": ["Spin–orbit coupling is left out, which can move the gradients at and beside Ir. In our tests it moved some heavy elements' by next to nothing, and Bi's in Bi₂Se₃ by over half.", "The remaining notes are on the crystal's structure and ground state.", "r²SCAN puts the magnetic metals Cr, Fe and Co too low in energy beside many of their compounds, so one that has been made can seem unstable, most of all where that element is among its competing phases."], "values": {"sites": {"Ir": {"isomer_shift_mm_per_s": 0.26, "quadrupole_splitting_mm_per_s": 0.74, "Vzz_1e21_V_per_m2": 4.77, "asymmetry": 0, "Vzz_axis": "along c"}}}, "structure": {"cell": {"a": 3.81, "c": 12.089}, "sites": [["Sr", "2a", 0, 0, 0], ["Co", "2c", 0, 0.5, 0.25], ["Ir", "2d", 0, 0.5, 0.75], ["P", "4e", 0, 0, 0.3551]], "relaxed_in": "r²SCAN", "starting_structure": "a calculated one from the Alexandria database"}, "ground_state": {"method": "r²SCAN", "program": "dft", "energy_above_hull_meV_per_atom": 71, "magnetic_order": "none"}, "notes_on_the_results": {"notes": ["The parameters are for atoms at rest. Velocities are for the γ ray of 73 keV. The splitting has the sign of eQVzz, for the ground level's tabulated quadrupole moment Q of +751 mb (Stone, IAEA, INDC(NDS)-0833, 2021).", "By Löwdin's projections in the DFT code, Ir's d orbitals hold 8.03 electrons, and dxy + dx²−y² − (dxz + dyz)/2 − dz² is −0.13, with z along the axis of Vzz. These counts move charge from anions to cations, so they compare only between sites with like neighbours, and to about 0.03 electron. A positive imbalance makes Vzz more positive, but uneven p orbitals, which aren't counted, often outweigh it.", "The isomer shift is against Ir metal, from the density at the nucleus by a straight line that is fitted to the measured shifts of 7 sites. So few sites make the known error itself unsure, and five of them are complex ions, which we calculated in salts of our own choice."]}, "run_times": {"this_property": ["r²SCAN single point with electric field gradients (5 atoms, 4,608 k-points): 38 s on 4 vCPUs (Intel Xeon).", "r²SCAN single point with electric field gradients on a coarser k-mesh as a check (5 atoms, 2,304 k-points): 15 s on 4 vCPUs (Intel Xeon).", "r²SCAN single point (5 atoms, 972 k-points): 14 s on 4 vCPUs (AMD EPYC).", "Together these used 4.5 vCPU-minutes."]}}